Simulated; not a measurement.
{"step": "N(CH3)2* + O* → CH3NCH2* + OH*", "face": "W(110)", "about": "Part of a network of reactions for the thermal atomic layer deposition of W on itself. The slab was cut from the crystal at rev-vdW-DF2's lattice (a = 3.172 Å), and is 6.7 Å thick, with its lowest 50% of atoms held. In rev-vdW-DF2's tests of this slab with Cl, CO and an adatom, a finer k-mesh than the energies' moved an energy of adsorption by up to 0.04 eV (2.1%), a wider cell (where the site was the same) by 0.010 eV (0.5%), and more held layers by 0.02 eV (0.8%), where the percentages are of those energies' mean size.", "method": "Plane-wave PAW DFT in our DFT code. rev-vdW-DF2 made the structures and vibrations, from starts that learned potentials proposed, and r²SCAN+rVV10, optB88-vdW and RPBE are single points on those structures. optB88-vdW is close kin to rev-vdW-DF2, so their agreement shows little, and RPBE has no dispersion, so it binds large fragments too weakly. A star marks what is adsorbed. Each fragment is alone in its cell on a clean face, where a film that grows is crowded and rough. Energies are electronic, with no zero-point energy unless they say so. The slab is W64, with its lowest 32 atoms held, in a cell of 1.14 nm² by 22.5 Å, with a dipole correction. Its k-mesh is 3×3 for structures and 3×3 for energies, which are extrapolated from a Gaussian smearing of 0.2 eV. Each energy had a search for lower electronic states. rev-vdW-DF2's also tested for a magnet, and the other methods have spin only where it found one. Wavenumbers are with the slab held still, so by the reduced mass the stretch of a bond to one of its atoms is too low, by up to about half where that atom is much the lighter. Reactants and products are each at their lowest found, and apart, from runs that aren't among those timed here. Atoms count as bonded within 1.22 times the sum of their covalent radii plus 0.1 Å, and hollows of different stacking aren't told apart.", "search": "The learned potential PET-MAD began 18 scans and 40 guesses with the bonds half made, and refined the lowest, which it also tried at 24 other places. Another learned potential climbed from 32 copies of the lowest tops. DFT tried 3 of the lowest paths, and a lower one may exist. Moves between sites and conformers are taken to be faster than the step. One calculator jumped between all these structures, which is the likely cause of any warning on its trajectory's energy.", "known_errors": ["Against 15 barriers of small molecules on Ru, Rh, Ir and NiAl, derived from measurements (three are those of functionals that match molecular beams, one of them RPBE), the mean absolute error was 0.41 eV (46% of the mean size) in rev-vdW-DF2, 0.50 (55%) in r²SCAN+rVV10, 0.35 (39%) in optB88-vdW and 0.16 (18%) in RPBE. On average rev-vdW-DF2 put the 7 from the gas 0.56 eV (77%) too low, the 5 splittings on the surface 0.29 eV (31%) too low and the 3 recombinations 0.28 eV (22%) too high. In rev-vdW-DF2, 29 differences between them of over 0.2 eV (0.87 on average) were 58% off, and 86% had the right sign. So rev-vdW-DF2 missed our pass mark (0.2 eV and 25%, with differences under 50% off and 85% right in sign). RPBE met it. Trends between faces are barely tested. No measured case had a halogen, a precursor or a large ligand, or was on Mo or a silicide.", "A random 162 steps were searched again on PET-MAD alone, about three times as hard and from another seed. In rev-vdW-DF2 its top was over 0.1 eV lower (about 14% of a typical barrier) in 24, and that much higher in 11. Only 10 of the lower ones were converged saddles that lead to the products, and those were at most 0.5 eV lower.", "As a test of the program alone, VASP made r²SCAN+rVV10 single points on the same structures for 1099 steps of smaller fragments without spin. Its barriers differed from our DFT code's by a mean 0.004 eV (0.6% of their mean size), and by at most 0.03."], "outcome": "The top is a saddle that was converged on DFT's forces, with a negative curvature along its mode. DFT relaxations from its two sides gave the structures before and after it. Those could stop at 0.05 eV/Å, so either may be a shelf and no true minimum.", "top_above_the_reactants_eV": {"rev-vdW-DF2": 1.31, "r²SCAN+rVV10": 1.38, "optB88-vdW": 1.4, "RPBE": 1.4, "range": "0.09 eV, 7% of their mean size (0.09 eV without RPBE)"}, "reaction_energy_eV": {"rev-vdW-DF2": 0.35, "r²SCAN+rVV10": 0.25, "optB88-vdW": 0.47, "RPBE": 0.44, "range": "0.22 eV, 58% of their mean size (0.22 eV without RPBE)", "signs": "agree"}, "rates": {"about": "By transition-state theory, at kT/h over the highest in free energy of the top and the two sides, with no tunnelling, diffusion or count of equivalent paths. Where two fragments meet, a constant is per site, and is to be multiplied by both coverages. The adsorbate's atoms vibrate harmonically on a rigid slab, with imaginary modes and those under 50 cm⁻¹ raised to that, which understates the entropy of what is loosely bound.", "°C": [200, 300, 400], "forward": {"rev-vdW-DF2_zero_point_change_to_the_top_eV": -0.12, "rev-vdW-DF2_prefactor_over_the_top_at_300_°C_per_s": "2.0e+12", "log10_rate_constant_per_s": {"rev-vdW-DF2": [-0.4, 1.8, 3.4], "r²SCAN+rVV10": [-1.2, 1.2, 2.9], "optB88-vdW": [-1.3, 1.1, 2.8], "RPBE": [-1.3, 1.1, 2.8], "range": [0.9, 0.7, 0.6], "range_without_RPBE": [0.9, 0.7, 0.6]}}, "backward": {"rev-vdW-DF2_zero_point_change_to_the_top_eV": -0.07, "rev-vdW-DF2_prefactor_over_the_top_at_300_°C_per_s": "3.8e+12", "log10_rate_constant_per_s": {"rev-vdW-DF2": [3.1, 4.8, 6.0], "r²SCAN+rVV10": [1.3, 3.3, 4.7], "optB88-vdW": [3.5, 5.1, 6.2], "RPBE": [3.1, 4.7, 5.9], "range": [2.2, 1.8, 1.5], "range_without_RPBE": [2.2, 1.8, 1.5]}}}, "in_rev-vdW-DF2": {"apart": {"N(CH3)2*": "N to 2 W", "O*": "O to 3 W", "CH3NCH2*": "C to 3 W; H to 1 W; N to 2 W", "OH*": "O to 3 W"}, "along_the_path": {"before": {"eV_against_the_top_on_the_structures_mesh": -1.3, "parting_C6–H7_Å": 1.11, "forming_H7–O10_Å": 2.74, "bonded": "N to 2 W; O to 3 W"}, "top": {"eV_against_the_top_on_the_structures_mesh": 0.0, "parting_C6–H7_Å": 1.5, "forming_H7–O10_Å": 1.22, "bonded": "N to 2 W; C to 1 W; H to 1 W; O to 3 W"}, "after": {"eV_against_the_top_on_the_structures_mesh": -0.74, "parting_C6–H7_Å": 3.56, "forming_H7–O10_Å": 0.98, "bonded": "N to 2 W; C to 3 W; H to 1 W; O to 2 W"}}, "at_the_top": {"bonds_to_the_slab_Å": {"N5–W(s)": [2.16, 2.22], "C6–W(s)": [2.37], "H7–W(s)": [2.0], "O10–W(s)": [2.06, 2.12, 2.35]}, "own_bonds_Å": {"C1–N5": 1.48, "N5–C6": 1.49, "H7–O10": 1.22}, "bader_charge_e": -1.57, "bader_charges_e": {"C1": 0.3, "N5": -1.11, "C6": -0.08, "O10": -1.14}, "work_function_eV": {"clean": 5.02, "with_it": 4.46}, "d_band_centre_of_the_bonded_atoms_when_clean_eV": 0.0, "largest_move_of_a_slab_atom_Å": 0.1, "wavenumbers_cm-1": "1282i 134 156 192 217 277 316 373 378 397 494 572 678 873 994 1014 1080 1090 1167 1199 1377 1397 1402 1429 1571 2810 2890 2920 2960 2967", "structure_Å": "C1 0.00 0.00 2.91; H2 -0.27 0.89 3.50; H3 0.55 -0.71 3.55; H4 -0.93 -0.48 2.57; N5 0.84 0.38 1.75; C6 2.10 1.01 2.23; H7 2.79 2.29 1.84; H8 1.82 1.73 3.03; H9 2.78 0.27 2.69; O10 3.18 3.35 1.38; W(s) 1.06 -1.08 0.08; W(s) 0.05 1.48 0.07; W(s) 2.92 1.43 0.05; W(s) 1.86 4.13 0.01; W(s) 4.69 4.05 0.06"}}, "run_times": ["a search for a fragment's poses with the learned potential PET-MAD (73 atoms): 294 s on 16 vCPUs (AMD EPYC).", "a search for a step's saddles with the learned potential PET-MAD (74 atoms): 887 s on 16 vCPUs (Intel Xeon).", "rev-vdW-DF2 search for a saddle and its ends in our DFT code, with the learned potential PET-MAD choosing the steps (74 atoms): 3,572 s on 16 vCPUs (Intel Xeon).", "rev-vdW-DF2 relaxation of a slab in our DFT code (64 atoms): 78 s on 16 vCPUs (Intel Xeon).", "rev-vdW-DF2 single point on a slab in our DFT code, with a search for lower electronic states, 3 runs (64 to 74 atoms): 35 to 371 s each on 16 vCPUs (AMD EPYC, Intel Xeon).", "r²SCAN+rVV10 single point on a slab in our DFT code, with a search for lower electronic states, 2 runs (64 to 74 atoms): 196 to 328 s each on 16 vCPUs (Intel Xeon).", "optB88-vdW single point on a slab in our DFT code, with a search for lower electronic states, 2 runs (64 to 74 atoms): 75 to 77 s each on 16 vCPUs (AMD EPYC, Intel Xeon).", "RPBE single point on a slab in our DFT code, with a search for lower electronic states, 2 runs (64 to 74 atoms): 36 to 58 s each on 16 vCPUs (AMD EPYC, Intel Xeon).", "searches for saddles and their ends with a learned potential, and not DFT (74 atoms): 15 s on one shared H100.", "rev-vdW-DF2 force constants of an adsorbate by finite differences in our DFT code, 2 runs (74 atoms): 1,155 to 1,768 s each on 16 vCPUs (AMD EPYC, Intel Xeon)."]}